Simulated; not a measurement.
{"formula": "TbNiAl4", "space_group": "Cmcm", "property": "Bader charges", "method": {"name": "r²SCAN, with Bader's analysis of the density", "program": "our DFT code", "known_error": "In our tests on ten compounds of lanthanides with 4f in the core, our DFT code's charge on the lanthanide was 0.03 to 0.08 e higher than VASP's, and no other element's differed by more."}, "notes": ["Sites are numbered by element in the order of the structure's list, and are given only where an element's atoms differ by 0.05 e or more.", "A Bader charge is not an oxidation state: in a salt it's usually smaller, and in an alloy it also counts how the atoms share the space.", "Our own script averages the atoms' charges, and gives any maximum of the density on a bond between two like atoms of a non-metal or metalloid to those atoms.", "Electrons between the atoms, as in an electride, count as an atom's unless the density has a maximum there.", "The remaining notes are on the crystal's structure and ground state.", "Tb is calculated as trivalent, with its 4f electrons held in the core, so their moment and levels are left out. Its PAW file is pslibrary's, regenerated with an added f projector that was set by agreement with VASP."], "structure": {"cell": {"a": 4.047, "b": 15.391, "c": 6.573}, "sites": [["Tb", "4c", 0, 0.3828, 0.25], ["Ni", "4c", 0, 0.7263, 0.25], ["Al", "4a", 0, 0, 0], ["Al", "4c", 0, 0.5774, 0.25], ["Al", "8f", 0, 0.1898, 0.0532]], "relaxed_in": "r²SCAN", "starting_structure": "a calculated one from the Materials Project"}, "values": {"mean_charges_e": {"Tb": 1.35, "Ni": -3.69, "Al": 0.58}, "charges_of_unlike_sites_e": {"Al1": -0.4, "Al2": 0.37, "Al3": 1.19}, "mean_basin_volumes_Å3": {"Tb": 17.5, "Ni": 27.6, "Al": 14.3}}, "ground_state": {"method": "r²SCAN", "program": "our DFT code", "energy_above_hull_meV_per_atom": 0, "magnetic_order_without_4f_moments": "none"}, "run_times": {"this_property": ["Our DFT code, r²SCAN single point with Bader charges (12 atoms, 480 k-points): 12 s on 16 vCPUs (AMD EPYC)."]}}